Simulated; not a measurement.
{"material": "amorphous Al₀.₇Nb₀.₃O₁.₈ on 4H-SiC", "family": "amorphous insulators on GaN and silicon carbide", "design": {"channel": "4H-SiC", "host": "Al", "guest": "Nb", "share": 0.3, "nitrogen": 0}, "what": "band alignment of amorphous Al₀.₇Nb₀.₃O₁.₈ on 4H-SiC(0001)", "method": "The line-up is the mean of 10 stacks in r²SCAN, and the insulator's edges are the median of 6 vibrating cells in dielectric-dependent PBE0. All were quenched with the learned potential PET-MAD. The channel's edges are HSE06's, with spin–orbit coupling. The code is our DFT code, but for the channel's lattice and spin–orbit shift and the permittivity, which are VASP's. The interfaces are abrupt, with no interlayer. A stack has a gap if r²SCAN gives it over 0.3 eV at its one k-point. The others are averaged in, and the barriers are unsound if they are the majority. VASP is version 6.6.1, in our patched build r9 for the channel, and our patched build r10 for the permittivity. Stacks and cells of the glass are tested by their structures, with limits of our own, and those that fail are left out of the means. A stack fails if no chain of bonds leads through its insulator, if it holds a molecule of N₂, or if it partly crystallised. A cell of the glass fails for either of the last two reasons, and also counts as partly crystallised if neighbouring cations' bond-order vectors q₆ overlap by over 0.5 on average. One with a bond between two anions is also run in r²SCAN on 2×2×2 k-points, and fails unless it has a gap of at least 0.5 eV there. Any that fail several tests are counted under only one. The method's own check against measurements was made without these tests. In 2 of the 6 cells of the glass that count, the conduction edge passes over a different number of empty levels in the snapshot than at rest, so its shift with the vibrations is partly a change of level. PET-MAD gives forces in two ways, as the gradient of its energy and by a quicker direct prediction, which needn't agree with it. The glass alone was quenched with the gradient. The stacks, and the glasses in the method's own check against measurements, were quenched with the direct forces. On average, the middles of the stacks' films are 94% as dense as the glass. The optical permittivity is from r²SCAN in VASP.", "check_against_measurements": {"summary": "Barriers for holes were compared with 18 photoemission values from three groups, mostly of simple oxides on GaN. A change of insulator within one group's values was 0.63 eV off, against 1.03 eV for predicting no change, but among the metal oxides alone it was hardly better than predicting no change. Barriers for electrons failed the same check (1.6 eV off, no better than no change), and oxynitrides, the interface's own dipole and the other properties are unchecked.", "properties": {"barrier for holes": {"bar": "missed, with an error in a change of 0.63 eV, where 0.5 was allowed and predicting no change gives 1.03", "least_change_taken_as_resolved": "0.65 eV"}}, "failed": {"barrier for electrons": "an error in a change of 1.63 eV, against a bar of 0.50 and 1.60 for predicting no change"}}, "known_limit": "Against 12 measured cases on GaN and SiC, ten of this method's conduction edges were within about 0.8 eV, as often high as low. MgO's was about 3 eV too low, and that of an oxide of Al and Ti 1.5 eV too high. So a change in the barrier for electrons between insulators was no better than predicting none.", "caveats": ["By our own rule, a cell is partly crystallised if its cations' strongest Bragg peak is over half a perfect crystal's. Glassy ones have 0.15 to 0.4 of it, and some lie between.", "The hybrid's gaps of these glasses can miss those of real films by about 2 eV either way. Silica's is 9.9 eV against a measured 8.9 (Afanas'ev and Stesmans, 2000), and MgO's barriers on GaN are 2.3 eV for holes and 0.1 for electrons, against a measured 1.2 and 2.8 (Supardan and colleagues, 2019)."], "against_photoemission": "This very pair wasn't compared. In the check's Al₂O₃ on 4H-SiC, the insulator's conduction edge over the channel's valence edge is 0.82 eV below one group's measured value, and the barrier for holes is 0.71 eV above one group's measured value. This design may miss by another amount.", "percent_of_stacks_with_a_gap": 100.0, "channel_gap_ev": 3.137, "values": {"electron_barrier_ev": 0.394, "hole_barrier_ev": 2.722, "insulator_gap_ev": 6.253, "density_g_cm3": 3.362, "optical_permittivity": 3.11}, "standard_errors_of_sampling": {"electron_barrier_ev": 0.159, "hole_barrier_ev": 0.183, "insulator_gap_ev": 0.155, "density_g_cm3": 0.048, "optical_permittivity": 0.049}, "tests_of_the_structures": {"stacks": {"calculated": 10, "passed": 10}, "cells_of_the_glass": {"calculated": 6, "passed": 6}}, "definitions": "The barrier for holes is the channel's valence edge less the insulator's, and that for electrons is the insulator's conduction edge less the channel's. By our own rule, the glass's valence edge passes over one filled level for every 20 anions, which in oxides usually puts it 0.2 to 0.7 eV under the highest, and with nitrogen can put it further. Its conduction edge passes over up to as many empty levels that are spread over fewer than ten atoms.", "run_times": ["r²SCAN and HSE06 on the channel's crystal in our DFT code (8 atoms): 8 s on 16 vCPUs (Intel Xeon).", "melt and quench of the insulator on the channel with PET-MAD, 10 runs (292 atoms): 1,236 to 1,705 s each on 16 vCPUs (AMD EPYC, Intel Xeon).", "r²SCAN relaxation of the stack in our DFT code, 10 runs (388 atoms): 157 to 416 s each on 16 vCPUs (AMD EPYC, Intel Xeon).", "melt, quench and vibrations of the glass with PET-MAD, on its energy's gradient, 6 runs (112 atoms): 5,863 to 6,122 s each on 4 vCPUs (AMD EPYC).", "r²SCAN relaxation of the glass in our DFT code, 6 runs (112 atoms): 132 to 457 s each on 16 vCPUs (AMD EPYC).", "levels of the glass in our DFT code, once with HSE06 and twice with dielectric-dependent PBE0, 6 runs (112 atoms): 163 to 801 s each on 16 vCPUs (AMD EPYC, Intel Xeon)."]}